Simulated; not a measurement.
{"fragment": "Ta(NH)Br3", "formula": "TaHNBr3", "face": "ε-TaN(10-11)", "about": "Part of a network of reactions for the thermal atomic layer deposition of TaN on itself. The slab was cut from the crystal at rev-vdW-DF2's lattice (a = 5.210, c = 2.913 Å), and is 9.2 Å thick, with its lowest 58% of atoms held and N outermost. In rev-vdW-DF2 it had the lowest surface energy of 12 endings with the film's own formula, of 4 low-index faces that aren't polar, each in its smallest cell. In rev-vdW-DF2's tests of this slab with Cl, CO and an adatom, a finer k-mesh than the energies' moved an energy of adsorption by up to 0.02 eV (0.7%), a wider cell (where the site was the same) by 0.006 eV (0.3%), and more held layers by 0.03 eV (1.1%), where the percentages are of those energies' mean size. Vibrations are taken on a rigid slab, so by the reduced mass the stretch of a bond to one of its N, other than H's, can be a quarter or more too low. The film is taken to be this form of the crystal, though it may grow in another, or be amorphous.", "method": "Plane-wave PAW DFT. rev-vdW-DF2 made the structures and vibrations, from starts that learned potentials proposed, and r²SCAN+rVV10, optB88-vdW and RPBE are single points on those structures. optB88-vdW is close kin to rev-vdW-DF2, so their agreement shows little, and RPBE has no dispersion, so it binds large fragments too weakly. A star marks what is adsorbed. Each fragment is alone in its cell on a clean face, where a film that grows is crowded and rough. Energies are electronic, with no zero-point energy unless they say so. The slab is Ta48N48, with its lowest 56 atoms held, in a cell of 1.12 nm² by 27.5 Å, with a dipole correction. Its k-mesh is 2×2 shifted for structures and 3×3 shifted for energies, which are extrapolated from a Gaussian smearing of 0.2 eV. Each energy had a search for lower electronic states. rev-vdW-DF2's also tested for a magnet, and the other methods have spin only where it found one. Free molecules and solids were relaxed in rev-vdW-DF2 too, in cells and meshes of their own, and each method has one cutoff for them and the slab. Atoms count as bonded within 1.22 times the sum of their covalent radii plus 0.1 Å, and hollows of different stacking aren't told apart. Wavenumbers are with the slab held still, so by the reduced mass the stretch of a bond to one of its atoms is too low, by up to about half where that atom is much the lighter.", "search": "The learned potential PET-MAD relaxed 112 starts, which were made by docking it at random sites. It then tried 96 changes to the lowest. Another learned potential relaxed 144 more starts. DFT relaxed 5 of the proposed structures.", "known_errors": ["Against 9 binding energies of H, O and small molecules on Ru, Rh and Ir, derived from measurements, the mean absolute error was 0.33 eV (29% of the mean size) in rev-vdW-DF2, 0.49 (43%) in r²SCAN+rVV10, 0.33 (29%) in optB88-vdW and 0.29 (25%) in RPBE. In rev-vdW-DF2, all of them were too strong. RPBE's error is mostly that of NH₃ and two alkanes, which it binds too weakly or not at all. In rev-vdW-DF2, 7 differences between them of over 0.2 eV (0.61 on average) were 25% off, and 100% had the right sign. So rev-vdW-DF2 missed our pass mark (0.2 eV and 25%, with differences under 50% off and 85% right in sign). Trends between faces are barely tested. No measured case had a halogen, a precursor or a large ligand, or was on Mo or a compound.", "In all 26 whole reactions that were checked against tabulated enthalpies (of metal halides, carbonyls and RuO₄), all four methods put the way from the gaseous precursor to the film too far uphill, by a mean 1.6 to 1.9 eV a molecule (47% to 57% of the mean size). Their spread doesn't show this error, and how it's shared among the steps is unknown.", "A random 75 early fragments were searched again, about three times as hard and from another seed. In rev-vdW-DF2 that found a state over 0.1 eV lower (3% of a mean formation energy) in 6 of them, by at most 0.8 eV. The larger ones among them had had about 50 to 65 starts on PET-MAD, where later ones have 112."], "first_starts_that_became_something_else_on_PET-MAD": {"Ta(NH)Br2* + Br*": 54, "Ta(NH)Br* + 2 Br*": 5, "TaHNBr3*": 1}, "formation_energy_eV": {"reaction": "Ta(solid) + 3 HBr(g) + NH3(g) → Ta(NH)Br3* + 2.5 H2(g)", "rev-vdW-DF2": -7.36, "r²SCAN+rVV10": -7.82, "optB88-vdW": -7.64, "RPBE": -5.4, "range": "2.42 eV, 34% of their mean size (0.46 eV without RPBE)", "signs": "agree"}, "in_rev-vdW-DF2": {"bonded": "Ta to 2 N and 4 Ta; Br to 2 Ta (×2); N to 2 Ta", "bonds_to_the_slab_Å": {"Ta1–N(s)": [2.02, 2.17], "Ta1–Ta(s)": [2.76, 3.16, 3.33, 3.41], "Br2–Ta(s)": [2.8, 2.97], "Br4–Ta(s)": [2.92, 3.0], "N5–Ta(s)": [2.15, 2.21]}, "own_bonds_Å": {"Ta1–Br2": 2.78, "Ta1–Br3": 2.52, "Ta1–Br4": 2.68, "Ta1–N5": 2.09, "N5–H6": 1.04}, "bader_charge_e": -0.79, "bader_charges_e": {"Ta1": 2.01, "Br2": -0.6, "Br3": -0.56, "Br4": -0.57, "N5": -1.41, "H6": 0.35}, "work_function_eV": {"clean": 4.28, "with_it": 4.75}, "d_band_centre_of_the_bonded_atoms_when_clean_eV": 0.92, "largest_move_of_a_slab_atom_Å": 0.14, "wavenumbers_cm-1": "37 47 49 77 88 92 112 121 145 157 185 233 325 452 555 604 857 3221", "poses_and_their_eV_above_it_on_the_structures_mesh": [["Ta to 2 N and 4 Ta; Br to 2 Ta (×2); N to 2 Ta", 0.0], ["Ta to 1 N and 3 Ta; Br to 1 Ta (×2); N to 2 Ta", 0.39]], "structure_Å": "Ta1 0.00 0.00 1.11; Br2 2.12 -1.74 1.55; Br3 -0.85 -0.32 3.46; Br4 1.77 1.91 1.73; N5 -1.71 1.11 0.65; H6 -2.47 0.74 1.25; Ta(s) -1.39 0.07 -1.27; Ta(s) 0.63 -2.59 -0.87; Ta(s) 0.64 2.73 -0.83; N(s) 0.66 0.68 -0.84; Ta(s) 2.75 0.11 -0.45; N(s) -0.86 -1.54 0.14; Ta(s) -2.55 2.72 -0.50"}, "doubts": ["Some of these results are doubtful; see the notes after them."], "notes_on_the_results": {"doubts": ["In DFT 2 of its 5 starts didn't stay whole, and the lowest of those became Ta(NH)Br2* + Br*, so this minimum may be a high and short-lived one, whose energy is no guide to how strongly the face binds it."]}, "run_times": ["a search for a fragment's poses with the learned potential PET-MAD (102 atoms): 807 s on 16 vCPUs (Intel Xeon).", "relaxations with a learned potential, and not DFT (102 atoms): 16 s on one shared H100.", "rev-vdW-DF2 relaxation of a slab, 6 runs (96 to 102 atoms): 72 to 1,955 s each on 16 vCPUs (AMD EPYC, Intel Xeon).", "rev-vdW-DF2 single point on a slab, with a search for lower electronic states, 3 runs (96 to 102 atoms): 88 to 674 s each on 16 vCPUs (AMD EPYC, Intel Xeon).", "r²SCAN+rVV10 single point on a slab, with a search for lower electronic states, 2 runs (96 to 102 atoms): 280 to 327 s each on 16 vCPUs (AMD EPYC).", "optB88-vdW single point on a slab, with a search for lower electronic states, 2 runs (96 to 102 atoms): 105 to 127 s each on 16 vCPUs (AMD EPYC, Intel Xeon).", "RPBE single point on a slab, with a search for lower electronic states, 2 runs (96 to 102 atoms): 78 to 103 s each on 16 vCPUs (AMD EPYC, Intel Xeon).", "rev-vdW-DF2 force constants of an adsorbate by finite differences in the DFT code (102 atoms): 860 s on 16 vCPUs (AMD EPYC)."]}